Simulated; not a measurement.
{"formula": "V6ZnAl", "space_group": "Amm2", "property": "electric field gradients and quadrupole couplings", "method": {"name": "r²SCAN", "program": "dft", "known_error": "In our tests on 74 crystals, none a known magnet or with a U, 83 quadrupole couplings lay typically 10% from the measured ones, but small ones can be far off, and in four salts with nearly degenerate d orbitals Fe's Mössbauer splittings were mostly 1.6 to 3 times too large."}, "notes": ["The gradients are for atoms at rest. Vzz is the tensor's principal value of largest size. A coupling is the size of eQVzz/h, for the isotope's tabulated quadrupole moment Q (Stone, IAEA, INDC(NDS)-0833, 2021). A site's number counts its element's sites in the structure's order.", "The gradients are those of the magnetic state, whose order, uneven filling of the orbitals or slight distortion can give a site a gradient or an asymmetry that the structure's symmetry forbids. Where it makes a site's atoms differ, the largest is given. An NQR line leaves out the hyperfine field of that order, which would split it.", "The remaining notes are on the crystal's structure and ground state.", "r²SCAN can give a metal moments that are too large, or that the real one lacks, and can choose the wrong order.", "r²SCAN's large moments on V made several metals' volumes over 5% too large in our tests."], "caution": "Some of these results are doubtful; see the notes after them.", "structure": {"cell": {"a": 4.276, "b": 5.962, "c": 8.775}, "sites": [["V", "2a", 0, 0, 0], ["V", "2b", 0.5, 0, 0.267], ["V", "4d", 0, 0.2608, 0.7492], ["V", "4e", 0.5, 0.2591, 0.5222], ["Zn", "2a", 0, 0, 0.4993], ["Al", "2b", 0.5, 0, 0.7733]], "relaxed_in": "r²SCAN", "starting_structure": "a calculated one from the Alexandria database"}, "values": {"sites": {"V1": {"Vzz_1e21_V_per_m2": 1.85, "asymmetry": 0.37, "isotope": "51V", "quadrupole_coupling_size_MHz": 2.33, "highest_NQR_line_MHz": 0.492}, "V2": {"Vzz_1e21_V_per_m2": -1.36, "asymmetry": 0.32, "isotope": "51V", "quadrupole_coupling_size_MHz": 1.72, "highest_NQR_line_MHz": 0.364}, "V3": {"Vzz_1e21_V_per_m2": -2.01, "asymmetry": 0.53, "isotope": "51V", "quadrupole_coupling_size_MHz": 2.52, "highest_NQR_line_MHz": 0.525}, "V4": {"Vzz_1e21_V_per_m2": -1.81, "asymmetry": 0.27, "isotope": "51V", "quadrupole_coupling_size_MHz": 2.28, "highest_NQR_line_MHz": 0.485}, "Zn": {"Vzz_1e21_V_per_m2": -1.09, "asymmetry": 0.52, "isotope": "67Zn", "quadrupole_coupling_size_MHz": 3.22, "highest_NQR_line_MHz": 0.921}, "Al": {"Vzz_1e21_V_per_m2": -0.34, "asymmetry": 0.1, "Vzz_axis": "along b", "isotope": "27Al", "quadrupole_coupling_size_MHz": 1.2, "highest_NQR_line_MHz": 0.358}}}, "ground_state": {"method": "r²SCAN", "program": "dft", "energy_above_hull_meV_per_atom": 28, "magnetic_order": "antiferromagnetic"}, "notes_on_the_results": {"notes": ["By Löwdin's projections, Al's p orbital along the axis of Vzz holds 0.98 electrons, and the two across it 0.99 each on average. These counts move charge from anions to cations, so they compare only between sites with like neighbours, and to about 0.03 electron. In our tests an imbalance of under 0.2 electron followed the gradient poorly.", "At V1, V2, V3, V4 and Zn, a coarser mesh of k-points may change the gradient by up to a quarter, or by 0.04 × 10²¹ V/m² where it is small."]}, "run_times": {"this_property": ["r²SCAN single point with electric field gradients, 2 runs (16 atoms, spin-polarised): 79 s (384 k-points) and 2.5 min (864 k-points) on 16 vCPUs (AMD EPYC).", "r²SCAN single point (16 atoms, 384 k-points, spin-polarised): 1.7 min on 16 vCPUs (AMD EPYC).", "Together these used 87 vCPU-minutes."]}}